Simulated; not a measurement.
{"step": "Al(N(CH3)2)2Br* → Al(N(CH3)2)Br* + N(CH3)2*", "face": "Al₃Sc(111)", "about": "Part of a network of reactions for the thermal atomic layer deposition of Al3Sc on itself. The slab was cut from the crystal at rev-vdW-DF2's lattice (a = 4.094 Å), and is 7.3 Å thick, with its lowest 50% of atoms held and Al and Sc outermost. In rev-vdW-DF2 it had the lowest surface energy of 9 endings of 5 low-index faces that aren't polar, each in its smallest cell, at chemical potentials midway between those of the film's equilibria with its two neighbouring solids. In rev-vdW-DF2's tests of this slab with Cl, CO and an adatom, a finer k-mesh than the energies' moved an energy of adsorption by up to 0.03 eV (2.3%), a wider cell (where the site was the same) by 0.04 eV (2.8%), and more held layers by 0.11 eV (7.6%), where the percentages are of those energies' mean size.", "method": "Plane-wave PAW DFT in our DFT code. rev-vdW-DF2 made the structures and vibrations, from starts that learned potentials proposed, and r²SCAN+rVV10, optB88-vdW and RPBE are single points on those structures. optB88-vdW is close kin to rev-vdW-DF2, so their agreement shows little, and RPBE has no dispersion, so it binds large fragments too weakly. A star marks what is adsorbed. Each fragment is alone in its cell on a clean face, where a film that grows is crowded and rough. Energies are electronic, with no zero-point energy unless they say so. The slab is Al48Sc16, with its lowest 32 atoms held, in a cell of 1.16 nm² by 25 Å, with a dipole correction. Its k-mesh is 2×2 shifted for structures and 3×3 shifted for energies, which are extrapolated from a Gaussian smearing of 0.2 eV. Each energy had a search for lower electronic states. rev-vdW-DF2's also tested for a magnet, and the other methods have spin only where it found one. Wavenumbers are with the slab held still, so by the reduced mass the stretch of a bond to one of its atoms is too low, by up to about half where that atom is much the lighter. Reactants and products are each at their lowest found, and apart, from runs that aren't among those timed here. Free molecules and solids were relaxed in rev-vdW-DF2 too, in cells and meshes of their own, and each method has one cutoff for them and the slab. Atoms count as bonded within 1.22 times the sum of their covalent radii plus 0.1 Å, and hollows of different stacking aren't told apart.", "search": "The learned potential PET-MAD began 18 scans and 40 guesses with the bonds half made, and refined the lowest, which it also tried at 24 other places. Another learned potential climbed from 32 copies of the lowest tops. DFT tried 3 of the lowest paths, and a lower one may exist. Moves between sites and conformers are taken to be faster than the step. One calculator jumped between all these structures, which is the likely cause of any warning on its trajectory's energy.", "known_errors": ["Against 15 barriers of small molecules on Ru, Rh, Ir and NiAl, derived from measurements (three are those of functionals that match molecular beams, one of them RPBE), the mean absolute error was 0.41 eV (46% of the mean size) in rev-vdW-DF2, 0.50 (55%) in r²SCAN+rVV10, 0.35 (39%) in optB88-vdW and 0.16 (18%) in RPBE. On average rev-vdW-DF2 put the 7 from the gas 0.56 eV (77%) too low, the 5 splittings on the surface 0.29 eV (31%) too low and the 3 recombinations 0.28 eV (22%) too high. In rev-vdW-DF2, 29 differences between them of over 0.2 eV (0.87 on average) were 58% off, and 86% had the right sign. So rev-vdW-DF2 missed our pass mark (0.2 eV and 25%, with differences under 50% off and 85% right in sign). RPBE met it. Trends between faces are barely tested. No measured case had a halogen, a precursor or a large ligand, or was on Mo or a silicide.", "In all 26 whole reactions that were checked against tabulated enthalpies (of metal halides, carbonyls and RuO₄), all four methods put the way from the gaseous precursor to the film too far uphill, by a mean 1.6 to 1.9 eV a molecule (47% to 57% of the mean size). Their spread doesn't show this error, and how it's shared among the steps is unknown.", "A random 162 steps were searched again on PET-MAD alone, about three times as hard and from another seed. In rev-vdW-DF2 its top was over 0.1 eV lower (about 14% of a typical barrier) in 24, and that much higher in 11. Only 10 of the lower ones were converged saddles that lead to the products, and those were at most 0.5 eV lower.", "As a test of the program alone, VASP made r²SCAN+rVV10 single points on the same structures for 1099 steps of smaller fragments without spin. Its barriers differed from our DFT code's by a mean 0.004 eV (0.6% of their mean size), and by at most 0.03."], "outcome": "The top is a saddle that was converged on DFT's forces, with a negative curvature along its mode. DFT relaxations from its two sides gave the structures before and after it. Those could stop at 0.05 eV/Å, so either may be a shelf and no true minimum.", "top_above_the_reactants_eV": {"rev-vdW-DF2": 0.64, "r²SCAN+rVV10": 0.68, "optB88-vdW": 0.69, "RPBE": 0.71, "range": "0.07 eV, 10% of their mean size (0.05 eV without RPBE)"}, "top_above_the_free_molecule_eV": {"rev-vdW-DF2": -1.51, "r²SCAN+rVV10": -1.57, "optB88-vdW": -1.56, "RPBE": 0.14, "range": "1.71 eV, 143% of their mean size (0.06 eV without RPBE)", "signs": "differ, but only by RPBE's"}, "reaction_energy_eV": {"rev-vdW-DF2": 0.14, "r²SCAN+rVV10": 0.16, "optB88-vdW": 0.18, "RPBE": -0.04, "range": "0.22 eV, 169% of their mean size (0.04 eV without RPBE)", "signs": "differ, but only by RPBE's"}, "rates": {"about": "By transition-state theory, at kT/h over the highest in free energy of the top and the two sides, with no tunnelling, diffusion or count of equivalent paths. Where two fragments meet, a constant is per site, and is to be multiplied by both coverages. The adsorbate's atoms vibrate harmonically on a rigid slab, with imaginary modes and those under 50 cm⁻¹ raised to that, which understates the entropy of what is loosely bound.", "°C": [200, 300, 400], "forward": {"rev-vdW-DF2_zero_point_change_to_the_top_eV": -0.07, "rev-vdW-DF2_prefactor_over_the_top_at_300_°C_per_s": "1.2e+13", "log10_rate_constant_per_s": {"rev-vdW-DF2": [6.9, 8.0, 8.8], "r²SCAN+rVV10": [6.5, 7.7, 8.5], "optB88-vdW": [6.4, 7.6, 8.4], "RPBE": [6.1, 7.4, 8.3], "range": [0.8, 0.6, 0.5], "range_without_RPBE": [0.5, 0.4, 0.4]}}, "backward": {"rev-vdW-DF2_zero_point_change_to_the_top_eV": -0.01, "rev-vdW-DF2_prefactor_over_the_top_at_300_°C_per_s": "1.0e+12", "log10_rate_constant_per_s": {"rev-vdW-DF2": [6.8, 7.7, 8.3], "r²SCAN+rVV10": [6.5, 7.5, 8.2], "optB88-vdW": [6.7, 7.6, 8.3], "RPBE": [4.1, 5.5, 6.5], "range": [2.7, 2.2, 1.8], "range_without_RPBE": [0.3, 0.2, 0.1]}}, "from_the_gas": {"about": "Of an ideal gas that is trapped at every collision, and then either leaves or takes this step, on 15 sites a nm².", "collisions_per_site_and_s_at_10_Pa": [5800.0, 5300.0, 4800.0], "log10_chance_per_collision": {"rev-vdW-DF2": [0.0, 0.0, 0.0], "r²SCAN+rVV10": [0.0, 0.0, 0.0], "optB88-vdW": [0.0, 0.0, 0.0], "RPBE": [-8.2, -7.9, -7.6], "range": [8.2, 7.9, 7.6], "range_without_RPBE": [0.0, 0.0, 0.0]}}}, "in_rev-vdW-DF2": {"apart": {"Al(N(CH3)2)2Br*": "Al to 2 Al and 1 Sc; N to 1 Sc; N to 1 Al", "Al(N(CH3)2)Br*": "Al to 2 Al and 1 Sc; N to 1 Sc", "N(CH3)2*": "N to 1 Al and 1 Sc"}, "along_the_path": {"before": {"eV_against_the_top_on_the_structures_mesh": -0.68, "parting_Al1–N16_Å": 1.94, "bonded": "Al to 2 Al and 1 Sc; N to 1 Sc; N to 1 Al"}, "top": {"eV_against_the_top_on_the_structures_mesh": 0.0, "parting_Al1–N16_Å": 2.83, "bonded": "Al to 2 Al and 1 Sc; N to 1 Sc; C to 1 Sc; H to 1 Sc; N to 1 Al and 1 Sc"}, "after": {"eV_against_the_top_on_the_structures_mesh": -0.04, "parting_Al1–N16_Å": 3.4, "bonded": "Al to 2 Al and 1 Sc; N to 1 Sc; C to 1 Sc; N to 1 Al and 1 Sc"}}, "at_the_top": {"bonds_to_the_slab_Å": {"Al1–Al(s)": [2.62, 2.77], "Al1–Sc(s)": [2.86], "N7–Sc(s)": [2.39], "C12–Sc(s)": [2.7], "H13–Sc(s)": [2.28], "N16–Al(s)": [2.03], "N16–Sc(s)": [2.45]}, "own_bonds_Å": {"Al1–Br2": 2.31, "Al1–N7": 1.89, "C3–N7": 1.48, "N7–C8": 1.47, "C12–N16": 1.46, "N16–C17": 1.48}, "bader_charge_e": -1.34, "bader_charges_e": {"Al1": 1.1, "Br2": -0.77, "C3": 0.29, "N7": -1.4, "C8": 0.3, "C12": 0.27, "N16": -1.38, "C17": 0.28}, "work_function_eV": {"clean": 4.43, "with_it": 4.11}, "d_band_centre_of_the_bonded_atoms_when_clean_eV": 1.95, "largest_move_of_a_slab_atom_Å": 0.27, "wavenumbers_cm-1": "77i 33 46 69 86 111 128 137 160 162 177 210 228 235 244 264 269 279 321 336 395 441 505 554 876 901 1012 1019 1072 1078 1088 1089 1109 1124 1177 1205 1360 1380 1387 1408 1409 1413 1425 1431 1435 1439 1447 1478 2564 2868 2871 2876 2916 2923 2927 2931 2972 2981 2989 2995", "structure_Å": "Al1 0.00 0.00 2.16; Br2 -0.41 -1.02 4.19; C3 -0.90 2.51 3.08; H4 -0.88 2.31 4.17; H5 -1.85 2.14 2.68; H6 -0.87 3.60 2.91; N7 0.25 1.86 2.40; C8 1.47 2.31 3.08; H9 1.59 3.41 2.98; H10 1.45 2.07 4.16; H11 2.36 1.84 2.63; C12 1.89 -2.89 2.42; H13 2.56 -3.77 2.13; H14 0.86 -3.19 2.19; H15 1.99 -2.84 3.52; N16 2.28 -1.63 1.80; C17 3.28 -0.98 2.69; H18 3.62 -0.03 2.26; H19 4.17 -1.62 2.83; H20 2.82 -0.79 3.68; Sc(s) 0.27 1.86 0.01; Al(s) -1.25 -0.69 -0.04; Al(s) 1.74 -0.66 0.11; Sc(s) 3.11 -3.10 0.02"}}, "notes": ["No barrier was sought between the gas and its adsorbed state."], "run_times": ["a search for a fragment's poses with the learned potential PET-MAD (84 atoms): 739 s on 16 vCPUs (AMD EPYC).", "a search for a step's saddles with the learned potential PET-MAD (84 atoms): 451 s on 16 vCPUs (AMD EPYC).", "rev-vdW-DF2 search for a saddle and its ends in our DFT code, with the learned potential PET-MAD choosing the steps (84 atoms): 881 s on 16 vCPUs (Intel Xeon).", "rev-vdW-DF2 relaxation of a slab in our DFT code (64 atoms): 17 s on 16 vCPUs (AMD EPYC).", "rev-vdW-DF2 single point on a slab in our DFT code, with a search for lower electronic states, 3 runs (64 to 84 atoms): 14 to 261 s each on 16 vCPUs (AMD EPYC, Intel Xeon).", "r²SCAN+rVV10 single point on a slab in our DFT code, with a search for lower electronic states, 2 runs (64 to 84 atoms): 59 to 219 s each on 16 vCPUs (AMD EPYC, Intel Xeon).", "optB88-vdW single point on a slab in our DFT code, with a search for lower electronic states, 2 runs (64 to 84 atoms): 23 to 49 s each on 16 vCPUs (AMD EPYC).", "RPBE single point on a slab in our DFT code, with a search for lower electronic states, 2 runs (64 to 84 atoms): 12 to 72 s each on 16 vCPUs (AMD EPYC, Intel Xeon).", "searches for saddles and their ends with a learned potential, and not DFT (84 atoms): 21 s on one shared H100.", "rev-vdW-DF2 force constants of an adsorbate by finite differences in our DFT code, 4 runs (84 atoms): 235 to 820 s each on 16 vCPUs (AMD EPYC, Intel Xeon)."]}